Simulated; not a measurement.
{"property": "core-level binding energies and their shifts (XPS)", "surface": "Si(100)-(2×1), with one NH₂ and one H on each dimer, and every NH₂ on the same side of the row", "species": "NF3 (nitrogen trifluoride), after a reaction on the surface. It is split into N (bonded to the surface's Si) and 3 × F (bonded to the surface's Si). Within the adsorbate 3 F–N bonds opened. Within the slab 1 Si–Si bond opened.", "structure_from": "r²SCAN+rVV10 in our DFT code relaxed it, after a search with a learned potential. That search was for the whole adsorbate and met this product on the way, so other products may lie lower, and the barrier to it wasn't calculated. In that functional it lies at -11.21 eV from the clean slab and the free adsorbate.", "series": ["Core levels of the products of the adsorption of fluorinating gases on Si(100)-(2×1), with one NH₂ and one H on each dimer, and every NH₂ on the same side of the row, changing the gas", "Core levels of the products of the adsorption of the compounds MF3 on Si(100)-(2×1), with one NH₂ and one H on each dimer, and every NH₂ on the same side of the row, changing the central atom M", "Core levels of the products of the adsorption of NF3 on Si(100), changing how the surface is ended"], "slab": "The slab was cut from the bulk crystal, with 7 atomic layers and an H-capped back. The lowest 2 layers and their H are held. The top's arrangement is the lowest in DFT of several that annealing with the learned potential PET-MAD-S proposed. Here its cell has 56 Si, 28 H, 5 N and 3 F in all, on 1.18 nm², which makes 0.85 of the added species per nm².", "definition": "A binding energy is the energy that takes one electron out of that atom's core shell, with the other electrons relaxed and the nuclei held, as in the main line of an X-ray photoelectron spectrum (XPS). It counts from the clean face's vacuum level, with the substrate's own lines held where they are on the clean face, as spectra are aligned in practice. A measured spectrum counts from the sample's Fermi level, and so lies several eV lower, so it's the distances between the lines here, the substrate's included, that compare with one. A shift is this line less the other, so that a positive one is a higher binding energy. Its initial-state part is the change in the depth of the shell's Kohn–Sham level without a hole, and its final-state part is the rest, which is negative where the hole is better screened. Satellites, multiplets and vibrations are left out.", "method": "Plane-wave PAW DFT in VASP 6.6.1, in r²SCAN, HSE06 and PBEsol, all on that one structure, with a cutoff of 450 eV, real-space projectors, Gaussian smearing of 0.05 eV, a shifted 2×2 mesh, and the Coulomb kernel cut off across the vacuum. The PAW files are Si_GW, H, N_GW and F. Each energy is the difference of two self-consistent total energies, with and without the hole (ΔSCF). The hole is spherical and has no spin, and the rest of the core is frozen. The runs have no spin. The electron leaves the slab. Our own classical correction turns the thin slab, with a hole in every cell, into a thick solid with one hole. It treats the hole as a charge in a layered dielectric (after Komsa and Pasquarello, Phys. Rev. Lett. 110, 095505, 2013), whose permittivity is the slab's own answer to a field in r²SCAN. With a hole the bands' fillings are held, with few or no empty bands, so VASP's warnings of too few bands and of their order are expected. The energy is minimised until a step gains under 3 meV, or for at most 16 steps (twice, if those still gain over 30), in PBEsol from the ground state's orbitals, and then in each other functional from the last one's. That aims at the state which grows out of the ground state, though where the hole pulls an empty level down, electrons can drift into it. HSE06 took one point of that mesh, plus r²SCAN's change from there to the whole mesh. Charges are Bader's, from critic2, and count the hole's own. They're only a rough guide to a shift, since a hole makes its atom's basin swell, and the border between two atoms of one element moves easily. So a species' gain of Bader electrons overstates what the hole draws from the slab, most of all where its atom is bonded to the surface. A bond here is a distance within about 0.4 Å of the sum of two covalent radii.", "scale": "The calculation gives only differences, so each functional is made to match one measured line of each element, which no shift depends on: F 1s at 694.31 eV in HF gas (as given by Beach, 1985); N 1s at 405.52 eV in NH3 gas (as given by Jana and Herbert, 2023); Si 2p3/2 at 107.1 eV in SiH4 gas (our estimate from the 107.3 eV that Ozaki et al., 2016 give for Si 2p, which we take for the doublet's centre).", "known_errors": "Our lab check was on bare and ended faces of Si, Ge, diamond and SiC, small organic molecules on Si and Ge, and bare III–V faces. r²SCAN missed 31 measured shifts between two lines of one element in one sample by 0.12 eV on average, or 25% of their mean size (HSE06 by 0.12 eV and PBEsol by 0.14 eV), and by 0.6 at most, and had the right sign in 24 of the 25 of 0.2 eV or more. It missed 6 distances between lines of unlike elements by 0.17 eV on average, or 0.06% (HSE06 by 0.16 eV and PBEsol by 0.24 eV), and by 0.3 at most. In a change of those from one species or surface to another it missed by 0.23 eV, or 25% of the changes' mean size. That met our own marks. On the molecules by which we chose the PAW files, r²SCAN's shifts differed on average from those of all-electron PySCF, whose whole core relaxes, by 0.03 eV for F (3%; 8 molecules; 0.01 eV in the final-state part alone), 0.04 eV for N (1%; 8 molecules; 0.02 eV in the final-state part alone) and 0.18 eV for Si (7%; 6 molecules; 0.11 eV in the final-state part alone). In tests on a few insulators and semiconductors, a line moved by 0.03 eV on average and 0.16 at most with the holes twice as far apart, at the same coverage (21 holes, in PBEsol); by 0.03 eV on average and 0.10 at most with a thicker slab (9 holes, in PBEsol); by 0.01 eV on average and 0.08 at most with a finer k-mesh (15 holes, in PBEsol); by 0.03 eV on average and 0.13 at most with a cutoff of 600 eV and exact projectors (9 holes, in r²SCAN). No shift of a surface species from a free molecule was checked against measurements, and such a one also has the error of the face's vacuum level. The lines are for this coverage, and include the field of the species in the other cells. In three PBEsol tests outside metals, a quarter of the coverage moved a line by 0.14 to 0.37 eV, or 14 to 27% of the species' change to the vacuum level. A line also depends on its structure: bonds 0.02 Å shorter moved one molecule's Hf 4f by 0.22 eV.", "substrate": {"about": "Its own lines are of a hole on one atom near the clean slab's middle, which is only 6 Å under its outermost atoms, moved by their initial-state shifts to the mean of that element's atoms there.", "binding_energy_eV": {"Si 2p3/2": {"r²SCAN": 103.25, "HSE06": 103.36, "PBEsol": 103.39}}, "standard_deviation_of_those_atoms'_levels_in_r²SCAN_eV": {"Si": 0.16}, "electronic_permittivity_in_the_slab's_middle_in_r²SCAN": 11.2, "change_of_the_vacuum_level_from_the_clean_face's_in_r²SCAN_eV": 0.3}, "lines": [{"line": "F 1s", "atom": "F1", "which_is": "F, bonded to Si of the surface", "atoms_like_it_with_itself": 3, "bond_lengths_ang": {"surface Si": [1.62]}, "height_over_the_clean_face's_outermost_heavy_atom_ang": 0.7, "binding_energy_eV": {"r²SCAN": 690.3, "HSE06": 690.19, "PBEsol": 690.24}, "shifts": [{"from": "free NF3's F bonded to N", "eV": {"r²SCAN": -4.5, "HSE06": -4.66, "PBEsol": -4.53}, "initial-state_part_in_r²SCAN_eV": -2.76, "final-state_part_in_r²SCAN_eV": -1.74}], "in_r²SCAN": {"bader_charge_without_and_with_the_hole_e": [-0.86, -0.04], "species'_gain_of_bader_electrons_with_the_hole": 0.2, "range_of_the_like_atoms'_initial-state_shifts_from_this_one_eV": [-0.23, 0.25], "correction_for_the_hole's_images_already_included_eV": 2.75}}, {"line": "N 1s", "atom": "N2", "which_is": "N, bonded to 3 Si of the surface", "atoms_like_it_with_itself": 1, "bond_lengths_ang": {"surface Si": [1.73, 1.76, 1.77]}, "height_over_the_clean_face's_outermost_heavy_atom_ang": -1.4, "binding_energy_eV": {"r²SCAN": 401.31, "HSE06": 401.37, "PBEsol": 401.41}, "shifts": [{"from": "free NF3's N bonded to 3 F", "eV": {"r²SCAN": -12.89, "HSE06": -13.15, "PBEsol": -12.72}, "initial-state_part_in_r²SCAN_eV": -8.85, "final-state_part_in_r²SCAN_eV": -4.04}], "in_r²SCAN": {"bader_charge_without_and_with_the_hole_e": [-2.28, -1.74], "species'_gain_of_bader_electrons_with_the_hole": 0.44, "correction_for_the_hole's_images_already_included_eV": 2.45}}, {"line": "Si 2p3/2", "atom": "Si3", "which_is": "surface Si bonded to 2 Si, and to F and N of the species", "atoms_like_it_with_itself": 1, "bond_lengths_ang": {"Si": [2.33, 2.38], "species F": [1.63], "species N": [1.73]}, "height_over_the_clean_face's_outermost_heavy_atom_ang": -3.0, "binding_energy_eV": {"r²SCAN": 105.01, "HSE06": 105.11, "PBEsol": 104.96}, "shifts": [{"from": "the substrate's own line", "eV": {"r²SCAN": 1.77, "HSE06": 1.75, "PBEsol": 1.57}, "initial-state_part_in_r²SCAN_eV": 1.15, "final-state_part_in_r²SCAN_eV": 0.62}], "in_r²SCAN": {"bader_charge_without_and_with_the_hole_e": [1.53, 0.78], "correction_for_the_hole's_images_already_included_eV": 2.31}}, {"line": "Si 2p3/2", "atom": "Si4", "which_is": "surface Si bonded to N and Si, and to F and N of the species", "atoms_like_it_with_itself": 1, "bond_lengths_ang": {"N": [1.69], "Si": [2.41], "species F": [1.62], "species N": [1.77]}, "height_over_the_clean_face's_outermost_heavy_atom_ang": -0.4, "binding_energy_eV": {"r²SCAN": 105.78, "HSE06": 105.84, "PBEsol": 105.67}, "shifts": [{"from": "the substrate's own line", "eV": {"r²SCAN": 2.54, "HSE06": 2.48, "PBEsol": 2.28}, "initial-state_part_in_r²SCAN_eV": 1.29, "final-state_part_in_r²SCAN_eV": 1.25}], "in_r²SCAN": {"bader_charge_without_and_with_the_hole_e": [2.35, 2.0], "correction_for_the_hole's_images_already_included_eV": 2.57}}, {"line": "Si 2p3/2", "atom": "Si5", "which_is": "surface Si bonded to 3 Si, and to F of the species", "atoms_like_it_with_itself": 1, "bond_lengths_ang": {"Si": [2.35, 2.36, 2.41], "species F": [1.65]}, "height_over_the_clean_face's_outermost_heavy_atom_ang": -2.8, "binding_energy_eV": {"r²SCAN": 104.33, "HSE06": 104.45, "PBEsol": 104.36}, "shifts": [{"from": "the substrate's own line", "eV": {"r²SCAN": 1.08, "HSE06": 1.1, "PBEsol": 0.98}, "initial-state_part_in_r²SCAN_eV": 0.78, "final-state_part_in_r²SCAN_eV": 0.3}], "in_r²SCAN": {"bader_charge_without_and_with_the_hole_e": [0.8, -0.26], "correction_for_the_hole's_images_already_included_eV": 2.32}}, {"line": "Si 2p3/2", "atom": "Si6", "which_is": "surface Si bonded to N and 2 Si, and to N of the species", "atoms_like_it_with_itself": 1, "bond_lengths_ang": {"N": [1.71], "Si": [2.4, 2.42], "species N": [1.76]}, "height_over_the_clean_face's_outermost_heavy_atom_ang": -1.2, "binding_energy_eV": {"r²SCAN": 104.52, "HSE06": 104.59, "PBEsol": 104.51}, "shifts": [{"from": "the substrate's own line", "eV": {"r²SCAN": 1.27, "HSE06": 1.24, "PBEsol": 1.13}, "initial-state_part_in_r²SCAN_eV": 0.64, "final-state_part_in_r²SCAN_eV": 0.63}], "in_r²SCAN": {"bader_charge_without_and_with_the_hole_e": [1.75, 0.85], "correction_for_the_hole's_images_already_included_eV": 2.44}}], "agreement_of_the_functionals": {"shifts_whose_sign_they_agree_on": 6, "shifts_whose_sign_they_disagree_on": 0, "their_mean_span": "0.22 eV, or 5% of the shifts' mean size"}, "clean_face's_top_atoms'_binding_energies_in_r²SCAN_eV": ["N bonded to 2 H and Si, 0.0 Å deep: 402.50", "Si bonded to N and 3 Si, 1.7 Å deep: 103.94", "Si bonded to H and 3 Si, 1.7 Å deep: 103.53", "Si bonded to 4 Si, 2.9 Å deep: 103.11"], "structure": {"about": "In Å, with z along the outward normal. The atoms with lines are numbered, and the rest of the species and the slab's nearest atoms follow.", "cell_ang": [[10.872, 0.0, 0.0], [0.0, 10.872, 0.0], [0.0, 0.0, 22.0]], "atoms": ["F1 0.00 0.00 0.00", "N2 -1.27 0.99 -2.07", "Si3 -1.22 1.63 -3.67", "Si4 0.19 1.19 -1.08", "Si5 1.52 4.69 -3.49", "Si6 -2.15 -0.52 -1.89", "F 0.67 4.50 -2.09", "F -0.05 2.75 -3.46", "N 0.29 2.57 -0.11", "N -2.91 -0.56 -0.36", "H 0.37 3.47 -0.55", "Si -0.04 0.17 -5.06", "H -0.34 2.61 0.68", "Si -0.03 5.75 -4.89", "H -2.31 -0.49 0.46", "Si 3.42 5.44 -2.30", "H -3.65 -1.25 -0.21", "Si -2.82 2.98 -4.80", "Si -0.47 -2.19 -2.31", "Si 2.56 3.03 -4.88", "Si 2.22 0.49 -2.17", "Si -3.89 -1.03 -3.48", "H 0.08 -2.77 -1.04", "H 2.80 5.22 -0.02", "H 2.93 -0.23 -1.06", "N 3.10 5.94 -0.66", "H 2.49 6.74 -0.55", "Si 1.30 1.64 -6.30", "Si -1.40 4.32 -6.20", "Si 1.23 -1.13 -3.56"]}, "run_times": ["the ground state of a slab in VASP, in PBEsol and then r²SCAN, with its answer to a field (92 atoms): 427 s on 16 vCPUs (AMD EPYC).", "the ground state of a slab in VASP, in PBEsol and then r²SCAN and then HSE06 (92 atoms): 396 s on 16 vCPUs (Intel Xeon).", "a core hole of a slab in VASP, in PBEsol and then r²SCAN, 6 runs (92 atoms): 215 to 426 s each on 16 vCPUs (AMD EPYC, Intel Xeon).", "a core hole of a slab in VASP, in PBEsol and then r²SCAN and then HSE06, 6 runs (92 atoms): 329 to 511 s each on 16 vCPUs (AMD EPYC)."]}